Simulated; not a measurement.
{"formula": "SrGaUO5", "space_group": "C2/c", "property": "band gap", "method": {"name": "HSE06, without phonons or spin–orbit coupling", "program": "dft", "known_error": "We have no test on such magnets, and in our tests on four magnetic dioxides of actinides HSE06 missed the measured gap by 0.3 eV on average."}, "notes": ["Spin–orbit coupling, which is left out, splits a partly filled f shell, and may change this gap markedly.", "Coordinates of k are in the reciprocal axes of the conventional cell.", "The remaining notes are on the crystal's structure and ground state.", "The ground state's moments on uranium are the spins alone, without the orbital moments that spin–orbit coupling brings. The real moments on uranium, and their order, may be quite different, or they may vanish.", "r²SCAN+U can choose the wrong magnetic order, or give one to a crystal that really has none."], "structure": {"cell": {"a": 7.099, "b": 9.62, "c": 7.845, "beta": 113.23}, "sites": [["Sr", "4e", 0, 0.3367, 0.25], ["Ga", "4e", 0, 0.6837, 0.25], ["U", "4a", 0, 0, 0], ["O", "4e", 0, 0.0825, 0.25], ["O", "8f", 0.1067, 0.206, 0.6166], ["O", "8f", 0.185, 0.4403, 0.912]], "relaxed_in": "r²SCAN+U (U = 1 eV on uranium)", "starting_structure": "a calculated one from the Alexandria database"}, "values": {"band_gap_eV": 3.93, "gap_type": "direct", "valence_top_at": "Γ", "conduction_bottom_at": "Γ", "least_direct_gap_eV": 3.93, "band_gap_with_spin_orbit_eV": null, "sizes_of_the_largest_moments_within_atomic_spheres_μB": {"U": 0.88}}, "ground_state": {"method": "r²SCAN+U", "program": "dft", "energy_above_hull_meV_per_atom": 20, "band_gap_eV": 2.6, "band_gap_with_spin_orbit_eV": 2.25, "magnetic_order": "antiferromagnetic"}, "notes_on_the_results": {"notes": ["The valence bands are as high at the zone-boundary point k = (0, 1, 0.5), to within 0.01 eV.", "HSE06 with spin–orbit coupling isn't set up here for magnets. The change that the coupling makes in r²SCAN+U would leave a gap of 3.58 eV, but what it does to this partly filled shell there needn't hold in HSE06."]}, "run_times": {"this_property": ["HSE06 single point with band energies, 2 runs (16 atoms, 30 k-points, spin-polarised): 4.2 min (bands at 4 k-points) and 4.8 min (bands at 6 k-points) on 16 vCPUs (Intel Xeon).", "PBEsol+U single point, 2 runs (16 atoms, 12 k-points, spin-polarised): 16 to 17 s each on 4 vCPUs (Intel Xeon).", "PBEsol+U search for the lowest filling of the orbitals (16 atoms, 12 k-points, spin-polarised, light settings): 16 s on 4 vCPUs (Intel Xeon).", "Together these used 2.5 vCPU-hours."]}}